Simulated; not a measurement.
{"formula": "Y3S4", "space_group": "C2/m", "property": "electric field gradients and quadrupole couplings", "method": {"name": "r²SCAN", "program": "dft", "known_error": "In our tests on 74 crystals, 83 quadrupole couplings of various elements lay typically 10% from the measured ones, and within 25% four times in five, though small ones can be far off."}, "notes": ["The gradients are for atoms at rest. Vzz is the tensor's principal value of largest size. A coupling is the size of eQVzz/h, for the isotope's tabulated quadrupole moment Q (Stone, IAEA, INDC(NDS)-0833, 2021). A site's number counts its element's sites in the structure's order."], "caution": "Some of these results are doubtful; see the notes after them.", "structure": {"cell": {"a": 12.972, "b": 3.924, "c": 6.88, "beta": 101.96}, "sites": [["Y", "2a", 0, 0, 0], ["Y", "4i", 0.2399, 0, 0.7405], ["S", "4i", 0.1338, 0, 0.3599], ["S", "4i", 0.3751, 0, 0.1167]], "relaxed_in": "r²SCAN", "starting_structure": "a guess, made by putting other elements into another crystal's structure, and relaxing or resizing it with learned potentials"}, "values": {"sites": {"Y1": {"Vzz_1e21_V_per_m2": -2.15, "asymmetry": 0.07}, "Y2": {"Vzz_1e21_V_per_m2": 1.11, "asymmetry": 0.02}, "S1": {"Vzz_1e21_V_per_m2": 0.47, "asymmetry": 0.44, "Vzz_axis": "towards a neighbouring Y", "isotope": "33S", "quadrupole_coupling_size_MHz": 0.79, "highest_NQR_line_MHz": 0.408}, "S2": {"Vzz_1e21_V_per_m2": -1.16, "asymmetry": 0.61, "Vzz_axis": "towards a neighbouring Y", "isotope": "33S", "quadrupole_coupling_size_MHz": 1.94, "highest_NQR_line_MHz": 1.03}}}, "ground_state": {"method": "r²SCAN", "program": "dft", "energy_above_hull_meV_per_atom": 0, "magnetic_order": "none"}, "notes_on_the_results": {"notes": ["By Löwdin's projections, S1's p orbital along the axis of Vzz holds 1.58 electrons, and the two across it 1.61 each on average; S2's p orbital along the axis of Vzz holds 1.62 electrons, and the two across it 1.59 each on average. These counts move charge from anions to cations, so they compare only between sites with like neighbours, and to about 0.03 electron. In our tests an imbalance of under 0.2 electron followed the gradient poorly.", "At Y1 and Y2, a coarser mesh of k-points may change the gradient by up to a quarter, or by 0.04 × 10²¹ V/m² where it is small."]}, "run_times": {"this_property": ["r²SCAN single point with electric field gradients, 2 runs (7 atoms): 11 s (1,120 k-points) and 18 s (2,646 k-points) on 16 vCPUs (AMD EPYC).", "r²SCAN single point (7 atoms, 600 k-points): 10 s on 16 vCPUs (AMD EPYC).", "Together these used 10 vCPU-minutes."]}}